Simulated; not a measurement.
{"formula": "BaCeCuS3", "space_group": "Cmcm", "property": "band gap", "method": {"name": "HSE06, without phonons or spin–orbit coupling", "program": "dft", "known_error": "We have no test on such magnets, and in our tests on 44 magnetic insulators of 3d metals HSE06 missed the measured gap by 0.7 eV on average."}, "notes": ["Whether the gap is direct is judged in the zone of the magnetic cell, which is twice as large as the crystal's primitive cell and folds its bands.", "The remaining notes are on the crystal's structure and ground state.", "r²SCAN leaves the 4f electron of trivalent Ce at the Fermi level, which can make an insulator a metal. A partly filled 4f shell has several states in r²SCAN, and a calculation can end in one that is up to 0.1 eV per atom above the lowest.", "r²SCAN+rVV10 can choose the wrong magnetic order, or give one to a crystal that really has none."], "caution": "The crystal's structure or ground state is in some doubt; see the notes after the results.", "structure": {"cell": {"a": 4.105, "b": 13.39, "c": 10.625}, "sites": [["Ba", "4c", 0, 0.2563, 0.25], ["Ce", "4a", 0, 0, 0], ["Cu", "4c", 0, 0.5329, 0.25], ["S", "4c", 0, 0.9344, 0.25], ["S", "8f", 0, 0.3642, 0.5732]], "relaxed_in": "r²SCAN+rVV10", "starting_structure": "a calculated one from the Open Quantum Materials Database"}, "values": {"band_gap_eV": 2.23, "gap_type": "indirect", "least_direct_gap_eV": 2.32}, "measured": ["Measured on BaCeCuS3 (orthorhombic Eu2CuS3 type, Pnma): band gap 1.8 eV (powder, 300 K, UV-vis absorption)."], "ground_state": {"method": "r²SCAN+rVV10", "program": "dft", "energy_above_hull_meV_per_atom": 0, "band_gap_eV": 0.22, "magnetic_order": "antiferromagnetic", "kind_of_order_is_decided_in_this_method": false}, "notes_on_the_results": {"notes": ["The remaining notes are on the crystal's structure and ground state.", "The magnetic order is undecided, since the lowest states are too close to rank with confidence.", "The gap depends on the order: in r²SCAN+rVV10 and on the same k-points, another state, with a net moment of 1.0 μB per formula unit, has a gap that is 0.08 eV narrower."]}, "run_times": {"this_property": ["HSE06 single point with band energies, with its SCF unconverged (24 atoms, 12 k-points, bands at 7 k-points, spin-polarised): 5.0 min on 16 vCPUs (Intel Xeon).", "HSE06 single point with band energies (24 atoms, 12 k-points, bands at 7 k-points, spin-polarised): 18 min on 16 vCPUs (AMD EPYC).", "Together these used 6.2 vCPU-hours."]}}